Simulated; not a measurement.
{"material": "amorphous SiO₂/largely crystalline HfO₂ with an oxide layer of 50% Ca and 50% Po", "family": "dipole layers between amorphous silica and largely crystalline hafnia", "design": {"dopant": "Ca", "codopant": "Po", "share": 50}, "added_cations_1e14_per_cm2": {"Ca": 3.63, "Po": 3.63}, "method": "Learned potentials made this structure. NEP89 quenched the two films, and PET-MAD relaxed them, and then, with every mass set to 25 u, melted the middle of the stack at 5000 K, held it at 3200 K for 4.5 ps, cooled it to 1400 K in 9 ps and then to 100 K, and relaxed it. r²SCAN at 500 eV (PAW, Γ point, dipole correction) then relaxed it for up to 12 steps, towards 0.12 eV/Å. Atoms tagged 0 stayed where the potentials put them, and those tagged 2 moved as one body. The undoped stacks' and crystalline oxides' values were calculated beforehand in the DFT code, with the same PAW files. A threshold shift is the vacuum step of a blank, which is the same stack with a layer of HfO₂, less this stack's.", "check_against_measurements": "This method missed its check: for six elements, differences between mean shifts were 0.32 V off, where 0.25 was allowed and predicting no change gives 0.44. That supports a large change's direction, and not its size. The other quantities are unchecked. No measured shift was compared for Ca. No measured shift was compared for Po.", "limits": "There is no silicon channel, gate metal or fixed charge, and the layer was put at the interface by hand. The potentials have no explicit long-range electrostatics. PET-MAD's energies favour large dipoles more than r²SCAN's do, so it probably exaggerates differences between layers. The slab's free faces can set its gap. The melt's height is fixed by an assumed volume for each oxide, which the added thickness mostly repeats.", "note": "This is one small glass. Its step scatters from glass to glass by 0.6 to 1.2 V, depending on the layer, so only the mean of many is a prediction. A state's shares are as the DFT code divides it among the atoms, and another division would give other shares.", "zero_of_the_shifts": "The blank only adds HfO₂ to HfO₂, which should shift nothing, yet its vacuum step lies 0.26 ± 0.05 V from that of the stack with no layer, for an unknown cause. So the zero of these shifts is unsure by about that much, and those from the blank were mostly more negative than the measured ones.", "threshold_shift_of_all_cells_V": {"mean": -0.968, "standard_error": 0.074, "cells": 127, "mean_from_the_stack_with_no_layer": -0.707}, "r2SCAN": {"vacuum_step_hafnia_less_silica_eV": -0.638, "slab_gap_eV": 3.63, "highest_filled_state_shares": {"O": 0.95, "Si": 0.0, "Hf": 0.05, "Ca": 0.0, "Po": 0.0}, "lowest_empty_state_shares": {"O": 0.5, "Si": 0.02, "Hf": 0.02, "Ca": 0.02, "Po": 0.43}, "threshold_shift_V": -0.779, "largest_force_left_eV_per_angstrom": 0.159, "dopants": {"Ca": {"effective_coordination_number": 5.41, "oxygen_bond_angstrom": 2.389, "share_of_its_oxygens_on_Si": 0.58, "share_of_its_oxygens_on_Hf": 0.58}, "Po": {"effective_coordination_number": 3.99, "oxygen_bond_angstrom": 2.121, "share_of_its_oxygens_on_Si": 0.71, "share_of_its_oxygens_on_Hf": 0.35}}, "Si_O_Si_bridges": 39, "oxygens_on_one_Si": 18, "O_O_bonds": 0}, "structure_from_the_learned_potentials": {"cell_angstrom": [10.5, 10.5, 29.0], "elements": "O O O O O O Si O O O O O Si Si O O Si O O Si O O Si Si O O O Si O Si Si O O O O O Si O O O Si O O Si Si Si O Si Si Si Si Si O O Si Si O O O O O Si O O Si O O O O O O O Hf O Hf Hf O Hf Hf Hf O Hf O O O O O O O Hf Hf O Hf Hf O O O O Hf O O O Hf O O O O Hf O O O O O Hf O O O Hf Hf Hf O Hf O O O Hf Hf O O O O O O O O O O Hf Hf O O O Hf O O Ca O Po O O Po O O O O O O O Ca Ca O Po Ca Po", "tags": "11011101000011110100001111110101011001101010001011111001111110011000000121112121222212212121211121221121211211122111211112222122112212222121112211111111111111111111", "positions_angstrom": [[0.455, 7.649, 15.496], [1.778, 3.006, 15.276], [5.738, 10.232, 6.184], [3.648, 0.949, 13.195], [9.458, 9.088, 13.168], [4.208, 0.863, 10.624], [6.43, 6.566, 7.413], [1.448, 9.861, 13.671], [1.25, 0.537, 7.298], [0.655, 1.933, 5.177], [3.642, 8.702, 6.623], [6.142, 5.999, 8.934], [5.577, 4.478, 11.953], [5.104, 6.756, 9.92], [10.07, 1.248, 8.955], [5.831, 8.118, 10.412], [0.728, 7.141, 7.814], [2.271, 1.951, 9.28], [9.621, 7.134, 5.267], [8.644, 1.46, 8.152], [10.139, 5.967, 7.571], [3.02, 0.403, 5.504], [3.126, 9.878, 13.459], [0.062, 2.174, 12.435], [7.568, 2.777, 15.426], [9.264, 2.713, 11.536], [9.291, 4.92, 10.09], [8.975, 7.553, 12.881], [0.461, 9.756, 5.072], [7.252, 1.232, 15.777], [0.999, 1.764, 8.334], [4.815, 5.692, 11.092], [2.16, 6.698, 7.161], [0.579, 7.087, 9.48], [6.97, 4.063, 11.125], [4.944, 6.432, 6.698], [1.363, 0.512, 5.681], [7.996, 2.624, 9.156], [8.448, 7.46, 9.814], [7.773, 0.113, 7.926], [3.217, 0.621, 9.408], [8.379, 9.39, 5.755], [2.207, 5.764, 16.5], [7.14, 9.61, 6.812], [4.124, 10.233, 6.562], [3.674, 7.267, 7.333], [6.135, 1.204, 12.297], [10.28, 2.947, 6.162], [9.7, 6.494, 10.23], [7.38, 8.272, 10.77], [4.619, 1.598, 11.993], [8.354, 3.595, 10.444], [1.652, 0.034, 16.307], [0.056, 8.493, 7.218], [9.87, 8.713, 5.765], [1.488, 4.105, 14.087], [2.18, 9.868, 9.634], [10.02, 6.862, 11.813], [7.506, 7.568, 12.241], [9.044, 5.694, 16.448], [8.842, 6.701, 14.229], [9.252, 5.818, 6.215], [8.962, 2.128, 6.7], [3.612, 4.404, 18.165], [10.018, 6.297, 15.314], [9.746, 4.379, 5.571], [3.961, 7.389, 8.928], [6.796, 8.162, 7.476], [7.65, 5.815, 6.62], [4.055, 0.388, 8.055], [0.745, 3.134, 7.477], [0.797, 1.004, 11.545], [5.286, 6.674, 22.398], [8.824, 4.212, 19.993], [5.378, 0.439, 18.507], [8.811, 5.683, 18.538], [5.286, 2.79, 23.871], [7.051, 8.349, 19.79], [3.536, 4.086, 23.501], [1.746, 0.354, 18.467], [1.786, 2.79, 23.874], [7.037, 9.337, 23.499], [0.036, 0.307, 22.113], [7.036, 2.836, 21.917], [7.059, 9.738, 18.272], [5.289, 8.042, 23.869], [5.286, 10.482, 23.923], [3.475, 1.674, 18.122], [3.534, 2.835, 21.916], [1.757, 5.653, 18.596], [3.536, 9.336, 23.499], [8.806, 9.442, 20.084], [7.034, 4.086, 23.501], [0.074, 3.049, 19.779], [5.279, 9.477, 20.007], [1.841, 4.179, 20.009], [3.536, 0.308, 22.109], [7.083, 1.73, 18.481], [8.784, 6.672, 22.399], [0.04, 8.087, 21.913], [3.596, 9.654, 18.055], [8.89, 1.686, 20.271], [0.036, 9.334, 23.5], [1.807, 1.642, 20.194], [3.537, 5.559, 22.112], [0.076, 1.72, 18.225], [5.191, 1.666, 20.206], [1.786, 6.672, 22.397], [5.097, 5.923, 16.381], [0.078, 4.374, 18.17], [7.826, 9.809, 10.896], [8.787, 8.041, 23.87], [8.786, 10.483, 23.928], [7.055, 3.165, 19.807], [4.526, 3.193, 11.875], [3.551, 6.965, 18.398], [0.037, 2.834, 21.919], [8.772, 0.408, 18.621], [0.027, 8.308, 19.785], [3.55, 2.998, 19.74], [1.796, 9.451, 19.932], [5.287, 1.423, 22.398], [3.537, 8.085, 21.914], [1.786, 5.232, 23.924], [5.286, 5.232, 23.926], [5.376, 5.724, 18.577], [1.786, 1.422, 22.401], [8.788, 2.791, 23.874], [8.804, 6.927, 20.24], [5.278, 4.216, 20.002], [8.782, 5.232, 23.927], [7.035, 5.558, 22.111], [1.787, 6.93, 20.275], [7.04, 8.087, 21.914], [1.786, 8.04, 23.868], [7.039, 0.31, 22.111], [1.787, 10.482, 23.926], [3.568, 8.372, 19.815], [0.035, 4.086, 23.503], [10.463, 9.674, 18.17], [5.315, 6.948, 20.261], [0.092, 6.902, 18.352], [8.788, 1.424, 22.402], [0.034, 5.558, 22.113], [7.052, 4.496, 18.17], [7.059, 5.014, 15.263], [2.827, 5.01, 13.989], [3.654, 4.497, 15.904], [7.258, 0.114, 14.513], [8.664, 0.76, 16.541], [0.039, 9.786, 15.278], [1.067, 3.416, 12.678], [5.754, 0.951, 16.43], [10.008, 1.57, 13.848], [0.197, 4.972, 14.629], [3.841, 9.377, 14.759], [7.062, 6.97, 18.319], [3.047, 9.085, 12.034], [3.601, 1.115, 15.724], [3.285, 7.917, 16.349], [5.896, 4.84, 13.452], [1.108, 9.478, 11.338], [9.944, 2.874, 16.184], [7.989, 0.511, 12.66]]}, "structure_after_r2SCAN": {"cell_angstrom": [10.5, 10.5, 29.0], "elements": "O O O O O O Si O O O O O Si Si O O Si O O Si O O Si Si O O O Si O Si Si O O O O O Si O O O Si O O Si Si Si O Si Si Si Si Si O O Si Si O O O O O Si O O Si O O O O O O O Hf O Hf Hf O Hf Hf Hf O Hf O O O O O O O Hf Hf O Hf Hf O O O O Hf O O O Hf O O O O Hf O O O O O Hf O O O Hf Hf Hf O Hf O O O Hf Hf O O O O O O O O O O Hf Hf O O O Hf O O Ca O Po O O Po O O O O O O O Ca Ca O Po Ca Po", "tags": "11011101000011110100001111110101011001101010001011111001111110011000000121112121222212212121211121221121211211122111211112222122112212222121112211111111111111111111", "positions_angstrom": [[0.785, 7.594, 15.397], [2.168, 3.139, 15.055], [5.738, 10.232, 6.184], [4.0, 0.929, 13.134], [9.654, 9.149, 13.072], [4.361, 0.957, 10.554], [6.43, 6.566, 7.413], [1.788, 9.918, 13.624], [1.25, 0.537, 7.298], [0.655, 1.933, 5.177], [3.642, 8.702, 6.623], [6.142, 5.999, 8.934], [5.694, 4.522, 11.979], [5.133, 6.786, 9.928], [10.071, 1.242, 8.944], [5.891, 8.133, 10.413], [0.728, 7.141, 7.814], [2.284, 1.966, 9.265], [9.621, 7.134, 5.267], [8.644, 1.46, 8.152], [10.139, 5.967, 7.571], [3.02, 0.403, 5.504], [3.44, 9.858, 13.37], [0.27, 2.264, 12.334], [7.955, 2.703, 15.341], [9.445, 2.813, 11.459], [9.347, 4.963, 10.014], [9.113, 7.634, 12.87], [0.461, 9.756, 5.072], [7.7, 1.148, 15.648], [0.999, 1.764, 8.334], [4.924, 5.749, 11.15], [2.16, 6.698, 7.161], [0.608, 7.115, 9.462], [7.113, 4.16, 11.18], [4.944, 6.432, 6.698], [1.363, 0.512, 5.681], [8.024, 2.642, 9.172], [8.476, 7.473, 9.821], [7.773, 0.113, 7.926], [3.269, 0.66, 9.428], [8.379, 9.39, 5.755], [2.791, 5.802, 16.269], [7.14, 9.61, 6.812], [4.124, 10.233, 6.562], [3.674, 7.267, 7.333], [6.453, 1.352, 12.181], [10.28, 2.947, 6.162], [9.746, 6.524, 10.214], [7.435, 8.292, 10.796], [4.9, 1.627, 11.914], [8.448, 3.643, 10.425], [2.144, 0.125, 16.194], [0.056, 8.493, 7.218], [9.87, 8.713, 5.765], [1.868, 4.172, 13.817], [2.268, 9.918, 9.719], [10.088, 6.868, 11.787], [7.61, 7.625, 12.284], [9.575, 5.455, 16.259], [9.079, 6.757, 14.225], [9.252, 5.818, 6.215], [8.962, 2.128, 6.7], [4.169, 4.28, 17.927], [10.388, 6.27, 15.127], [9.746, 4.379, 5.571], [3.961, 7.389, 8.928], [6.796, 8.162, 7.476], [7.65, 5.815, 6.62], [4.055, 0.388, 8.055], [0.745, 3.134, 7.477], [0.799, 0.945, 11.506], [5.876, 6.56, 22.217], [9.402, 4.104, 19.813], [5.933, 0.308, 18.392], [9.374, 5.545, 18.362], [5.876, 2.676, 23.69], [7.625, 8.207, 19.615], [4.126, 3.972, 23.32], [2.354, 0.316, 18.303], [2.376, 2.677, 23.693], [7.627, 9.224, 23.318], [0.626, 0.194, 21.932], [7.626, 2.723, 21.736], [7.613, 9.616, 18.122], [5.879, 7.929, 23.688], [5.876, 10.369, 23.742], [4.024, 1.563, 17.969], [4.124, 2.722, 21.736], [2.348, 5.535, 18.368], [4.126, 9.223, 23.318], [9.432, 9.335, 19.863], [7.624, 3.973, 23.32], [0.65, 2.942, 19.61], [5.847, 9.35, 19.866], [2.421, 4.09, 19.819], [4.126, 0.195, 21.928], [7.661, 1.615, 18.306], [9.374, 6.559, 22.218], [0.63, 7.973, 21.732], [4.191, 9.546, 17.891], [9.445, 1.589, 20.101], [0.626, 9.22, 23.319], [2.387, 1.553, 20.014], [4.127, 5.445, 21.931], [0.604, 1.553, 18.088], [5.777, 1.574, 20.028], [2.376, 6.559, 22.216], [5.643, 5.857, 16.194], [0.667, 4.23, 17.979], [7.879, 9.827, 10.886], [9.377, 7.928, 23.689], [9.376, 10.37, 23.747], [7.625, 3.05, 19.642], [4.692, 3.222, 11.853], [4.144, 6.85, 18.242], [0.627, 2.72, 21.738], [9.3, 0.322, 18.471], [0.593, 8.139, 19.599], [4.123, 2.93, 19.559], [2.299, 9.337, 19.661], [5.877, 1.31, 22.218], [4.127, 7.972, 21.734], [2.376, 5.118, 23.743], [5.876, 5.119, 23.745], [5.924, 5.583, 18.387], [2.376, 1.309, 22.22], [9.378, 2.678, 23.693], [9.38, 6.814, 20.052], [5.841, 4.113, 19.826], [9.372, 5.118, 23.746], [7.625, 5.445, 21.93], [2.361, 6.823, 20.067], [7.63, 7.973, 21.733], [2.376, 7.927, 23.687], [7.629, 0.197, 21.93], [2.377, 10.368, 23.746], [4.127, 8.255, 19.647], [0.625, 3.973, 23.322], [10.925, 9.482, 17.741], [5.909, 6.83, 20.066], [0.646, 6.757, 18.157], [9.378, 1.31, 22.221], [0.624, 5.445, 21.932], [7.613, 4.367, 17.994], [7.518, 4.909, 15.157], [3.214, 5.071, 13.696], [4.138, 4.526, 15.52], [7.577, 0.107, 14.35], [9.151, 0.643, 16.346], [0.455, 9.699, 15.546], [1.41, 3.414, 12.446], [6.249, 0.812, 16.345], [10.211, 1.801, 13.768], [0.587, 5.1, 14.245], [4.225, 9.358, 14.638], [7.643, 6.847, 18.124], [3.341, 9.054, 11.964], [4.15, 1.02, 15.595], [4.182, 7.796, 16.192], [5.995, 4.803, 13.526], [1.336, 9.461, 11.486], [10.432, 2.847, 15.975], [8.308, 0.547, 12.539]]}, "run_times": ["melt and quench of 2 cells with the learned potential PET-MAD, 64 runs (164 atoms): 1,978 to 8,835 s each on 4 vCPUs (AMD EPYC, Intel Xeon).", "r²SCAN relaxation, 127 runs (164 atoms): 495 to 2,556 s each on 16 vCPUs (AMD EPYC, Intel Xeon).", "HSE06 single point, 4 runs (164 atoms): 1,406 to 2,789 s each on 16 vCPUs (Intel Xeon)."]}